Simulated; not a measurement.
{"formula": "Ca4SbI5", "space_group": "C2/m", "property": "orbital make-up of the electronic states", "method": {"name": "r²SCAN+rVV10, with Löwdin's projections of the states", "program": "our DFT code", "known_error": "In our tests on 61 crystals, our DFT code and VASP agreed within 0.05 eV on a centre and 1 point on a share nine times in ten, but another choice of orbitals often changes a share by 10 to 60% of itself, and typically moves a centre by 0.1 eV, or by 0.3 for an early metal's d and 0.7 for a metal's p."}, "notes": ["Our DFT code projects the states on free atoms' orbitals, made orthogonal by Löwdin's method, and our own script averages over energy, so counts and shares are approximate.", "A shell's centre is the mean energy of the middle 80% of its filled states, over all its element's atoms, and its marks are the means around their 10% and 90% points. Its count includes its share of the bonds, so a formally empty shell has one too.", "Energies are from the valence-band top, and states are counted down to −17 eV. A shell may have gaps between its marks, so its centre is a mean and needn't be a level. Weight in a distant band can pull a mark far out, and the centre too.", "The shares of the highest filled and the lowest empty state are means over any states that are degenerate with them. Those within 0.3 eV can differ, since a flatter band nearby can outweigh that state.", "The rest of the states lies in shells that aren't named, such as most elements' outer s, or in no orbital, as between the atoms. Most metals' empty p shells aren't projected on, so their neighbours' counts and shares take in part of that weight.", "The empty d shell of Ca is projected on for the shares, and not for the counts.", "The d shell of Ca is wide enough to take in part of the neighbours' states, so its weight in the filled states can be too high.", "These states are calculated without spin–orbit coupling, which would split I 5p and Sb 5p.", "The remaining notes are on the crystal's structure and ground state.", "The gap of a halide in r²SCAN+rVV10 is typically 25 to 35% too narrow, by our tests."], "values": {"filled_shells": {"Sb 5s": {"electrons_per_atom": 1.8, "centre_eV": -8.0, "lower_mark_eV": -8.2, "upper_mark_eV": -7.3}, "Sb 5p": {"electrons_per_atom": 5.1, "centre_eV": -0.91, "lower_mark_eV": -2.1, "upper_mark_eV": -0.4}, "I 5p": {"electrons_per_atom": 5.7, "centre_eV": -3.19, "lower_mark_eV": -4.1, "upper_mark_eV": -2.4}}, "shares_within_0.3_eV_of_the_valence_band_top_percent": {"Sb 5p": 69, "Ca 3d": 27, "I 5p": 3, "the rest": 2}, "shares_within_0.3_eV_of_the_conduction_band_bottom_percent": {"Ca 3d": 87, "I 5p": 2, "Sb 5p": 1, "the rest": 10}, "shares_of_the_highest_filled_state_percent": {"Sb 5p": 71, "Ca 3d": 23, "I 5p": 5, "the rest": 1}, "shares_of_the_lowest_empty_state_percent": {"Ca 3d": 89, "I 5p": 1, "the rest": 10}}, "structure": {"cell": {"a": 19.523, "b": 4.499, "c": 8.879, "beta": 104.1}, "sites": [["Ca", "4i", 0.1616, 0, 0.0948], ["Ca", "4i", 0.4963, 0, 0.7616], ["Sb", "2a", 0, 0, 0], ["I", "2c", 0, 0, 0.5], ["I", "4i", 0.3308, 0, 0.1599], ["I", "4i", 0.3296, 0, 0.6576]], "relaxed_in": "r²SCAN+rVV10", "starting_structure": "a calculated one from the Alexandria database"}, "ground_state": {"method": "r²SCAN+rVV10", "program": "our DFT code", "energy_above_hull_meV_per_atom": 6, "magnetic_order": "none"}, "run_times": {"this_property": ["Our DFT code, r²SCAN+rVV10 single point with density of states, 2 runs (10 atoms, 108 k-points, 1,183-point k-mesh for the density of states): 56 to 79 s each on 16 vCPUs.", "Of these, the runs added for the analysis of the shells (methods run: r²SCAN+rVV10) used 15 vCPU-minutes.", "Of these, the runs added for the analysis of the band edges (methods run: r²SCAN+rVV10) used 21 vCPU-minutes.", "A calculation may also rest on runs that weren't added for it."]}}